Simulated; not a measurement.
{"formula": "SrNiPdAs2", "space_group": "I4/mmm", "property": "plasma frequency and Fermi velocity", "method": {"name": "r²SCAN", "program": "The DFT code and BoltzTraP2 26.3.1", "known_error": "In our tests on 28 metals, its plasma frequencies missed the measured ones by 13% in the median and were mostly too high, most of all in the magnets Fe and FeSn, at 1.7 and 2.6 times the measured."}, "notes": ["BoltzTraP2 interpolated the bands from 1826 irreducible k-points. The sums over the Fermi surface are at 300 K, without spin–orbit coupling. The plasma frequency is Drude's, unscreened. All electrons are taken to have one mean free path λ, which isn't calculated. Correlations that make electrons heavier are left out."], "values": {"plasma_frequency_eV": 3.7, "rms_fermi_velocity_1e5_m_per_s": 4.71, "resistivity_times_mean_free_path_1e-16_ohm_m2": 19.2, "lowest_plasma_frequency_eV": 1.99, "highest_plasma_frequency_eV": 4.3, "resistivity_times_mean_free_path_along_best_axis_1e-16_ohm_m2": 14.4, "resistivity_times_mean_free_path_along_worst_axis_1e-16_ohm_m2": 58.2}, "structure": {"cell": {"a": 4.318, "c": 19.691}, "sites": [["Sr", "4e", 0, 0, 0.126], ["Ni", "4e", 0, 0, 0.3037], ["Pd", "4c", 0, 0.5, 0], ["As", "4d", 0, 0.5, 0.25], ["As", "4e", 0, 0, 0.4247]], "relaxed_in": "r²SCAN", "starting_structure": "a calculated one, made by putting other elements into a structure from the Materials Project or the Crystallography Open Database and relaxing it with the learned potential PET-OMat"}, "ground_state": {"method": "r²SCAN", "program": "dft", "energy_above_hull_meV_per_atom": 0, "magnetic_order": "none"}, "notes_on_the_results": {"notes": ["The plasma frequency is 4.30 eV in the ab plane and 1.99 along c, with a root mean square of 3.70. On their own k-mesh, these sums have 0.43 states per eV and atom at the Fermi level.", "The resistivity times λ is 14.4 × 10⁻¹⁶ Ω m² in the ab plane and 58.2 along c, with a harmonic mean of 19.2."]}, "run_times": {"this_property": ["r²SCAN single point with band energies (10 atoms, 243 k-points, bands at 60 k-points): 18 s on 4 vCPUs (AMD EPYC).", "r²SCAN single point with band energies, 9 runs (10 atoms, 243 k-points): from 11 s (bands at 264 k-points) to 23 s (bands at 913 k-points) on 16 vCPUs (AMD EPYC), summing to 2.8 min.", "BoltzTraP2, band interpolation and Boltzmann transport, 5 runs (10 atoms, 5 bands): from 6 s (60 irreducible k-points) to 32 s (1,826 irreducible k-points) on 4 vCPUs (AMD EPYC), summing to 62 s.", "Together these used 50 vCPU-minutes."]}}